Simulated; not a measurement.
{"formula": "Ba3SrP2N6", "space_group": "P-3m1", "property": "relaxed structure and formation energy", "method": {"name": "r²SCAN", "program": "dft", "known_error": "On compounds other than oxides and halides in our tests, it missed measured formation enthalpies by 0.06 eV per atom and volumes by 1.6% on average. Its competing phases and elements may have used any of our builds. Put on one zero, their energies agreed within 0.13 meV per atom in nine of ten, but about one magnetic run in fifty ended in another state."}, "notes": ["A learned potential took the relaxation's first steps, and DFT finished it. No distortion of lower symmetry was looked for, except any that an order of spins or orbitals brings, so the crystal may be unstable against one.", "The hull is built from a list of measured and predicted phases of these elements, in the same method. Most of those were relaxed by a learned potential and then loosely by DFT, which in a few left the potential's cell as it was.", "A label such as Ba1 counts that element's sites, in the structure's order.", "The formation energy is relative to bcc Ba, fcc Sr (ferromagnetic in r²SCAN, unlike the real metal; the moments lower that metal by about 8 meV per Sr atom), black P (measured enthalpies usually start from red P or else from white P, which lies higher) and N₂ molecules.", "Our list of phases has no other structure of this formula, so none was compared."], "caution": "Some of these results are doubtful; see the notes after them.", "structure": {"cell": {"a": 6.107, "c": 7.198}, "sites": [["Ba", "1a", 0, 0, 0], ["Ba", "2d", "1/3", "2/3", 0.2928], ["Sr", "1b", 0, 0, 0.5], ["P", "2d", "1/3", "2/3", 0.7387], ["N", "6i", 0.1842, 0.8158, 0.7308]], "relaxed_in": "r²SCAN", "before_relaxation": {"source": "a calculated one from the Alexandria database", "space_group": "P-3m1", "cell": {"a": 6.155, "c": 7.297}, "sites": [["Ba", "1a", 0, 0, 0], ["Ba", "2d", "1/3", "2/3", 0.2991], ["Sr", "1b", 0, 0, 0.5], ["P", "2d", "1/3", "2/3", 0.7379], ["N", "6i", 0.1841, 0.8159, 0.7295]]}}, "values": {"formation_energy_eV_per_atom": -1.07, "energy_above_hull_meV_per_atom": 65, "cohesive_energy_eV_per_atom": 4.69, "band_gap_eV": 0.97, "gap_is_direct": true, "least_direct_gap_eV": 0.97, "density_g_per_cm3": 4.61, "volume_Å3_per_atom": 19.38, "magnetic_order": "none", "dimensions_of_bonding": 3, "is_polar": false, "nearest_neighbours_Å": {"P–N": 1.58, "Sr–N": 2.56, "Ba–N": 2.75}, "neighbours": {"Ba1": "6 N at 2.75 Å [BaN₆ octahedron, angles 76 to 104°]", "Ba2": "9 N (6 at 3.06 and 3 at 3.53 Å), 5 P (1 at 3.21, 3 at 3.53 and 1 at 3.99 Å) and 3 Sr at 3.83 Å", "Sr": "6 N at 2.56 Å [SrN₆ octahedron, angles 82 to 98°]", "P": "3 N at 1.58 Å and 8 Ba (4 at 3.21 to 3.53 and 4 at 3.99 to 4.00 Å)", "N": "1 P at 1.58 Å, 1 Sr at 2.56 Å and 4 Ba (1 at 2.75, 2 at 3.06 and 1 at 3.53 Å)"}, "shortest_distances_of_other_pairs_Å": {"Ba–Sr": 3.6}, "lowest_mixture_of_other_formulas": [{"formula": "Ba2PN3", "space_group": "P-1", "share_of_atoms": 0.75, "formation_energy_eV_per_atom": -1.112, "structure_is_by_analogy": true}, {"formula": "Sr2PN3", "space_group": "Cmce", "share_of_atoms": 0.25, "formation_energy_eV_per_atom": -1.204, "structure_is_by_analogy": true}], "energy_above_that_mixture_meV_per_atom": 65}, "notes_on_the_results": {"notes": ["In a separate calculation of its elastic constants at 0 K, a strain lowered the structure's energy, so it came out mechanically unstable. These values are for it undistorted.", "Through its 6 N, Ba1 shares faces with 2 Sr, edges with 6 Ba, and corners with 6 Ba (Ba–N–Ba 161°) and 6 P. Through its 9 N, Ba2 shares faces with 3 Ba, 3 Sr and 1 P, edges with 3 Ba and 3 P, and corners with 9 Ba. Through its 6 N, Sr shares faces with 8 Ba, and corners with 6 P. Through its 3 N, P shares a face with 1 Ba, edges with 3 Ba, and corners with 3 Ba and 3 Sr.", "No moments survive from a start with parallel spins.", "The band gap is direct, at Γ.", "At its size, the gap in r²SCAN is typically 20 to 40% too narrow, by our tests, and can be under half the real one."]}, "run_times": {"relaxation_and_ground_state": ["The learned potential PET-MAD, first guess at the structure, which DFT may not use (12 atoms): 12 s on 4 vCPUs (Intel Xeon).", "r²SCAN single point, 2 runs (12 atoms): 11 s (4×4×4 k-mesh, spin-polarised) and 11 s (180 k-points) on 4 vCPUs (AMD EPYC).", "r²SCAN relaxation (12 atoms, 100 k-points, 5 steps): 14 s on 4 vCPUs (AMD EPYC).", "r²SCAN single point with band energies (12 atoms, 5×5×5 k-mesh, bands at 74 k-points): 7 s on 16 vCPUs (AMD EPYC).", "r²SCAN single point with band energies (12 atoms, 5×5×5 k-mesh, bands at 3 k-points): 9 s on 4 vCPUs (AMD EPYC).", "Together these used 5.7 vCPU-minutes."]}}